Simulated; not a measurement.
{"formula": "GeO2", "space_group": "P3_121", "property": "point defect", "of": {"defect": "Cl on O's site"}, "method": {"name": "HSE06 supercell at one k-point, with the atoms relaxed from where r²SCAN left them after a search in PBEsol, and corrected for its size, with r²SCAN's changes of energy in a larger supercell of 162 atoms", "program": "VASP 6.6.1, with our DFT code for the band gap and the permittivities, and pydefect 0.10.1 for the correction", "known_error": "Twenty donors' levels were 0.13 eV from measured ones on average, but the eight deeper than 0.1 eV were 0.3 off and the worst 1.2; those tests had no larger supercell and no relaxation in the hybrid."}, "notes": ["Charges from +1 to −1 were calculated, in a supercell of 72 atoms whose images lie 10.0 Å apart. There, at one mean-value k-point, away from Γ, VASP relaxed ten defect structures with PBEsol, and then, with r²SCAN, the best at each charge that the defect held. A relaxation stops, often at its first step in the second functional, once it is predicted to gain under 4 meV more in the first or 8 meV in the second, and that gain is counted. One that runs out of steps may have up to 50 meV left. The size correction (after Kumagai and Oba) uses a static permittivity of 5.9 to 6.0 by axis.", "Only the nearest neighbours are listed, so longer bonds may be left out.", "The remaining notes are on the crystal's structure and ground state.", "A real form can lie above another if it is made at high pressure or temperature. DFT can also misrank two forms, as r²SCAN puts rutile above anatase, and hcp Co above bcc.", "The gap in r²SCAN is typically 20 to 30% too narrow, by our tests."], "caution": "Some of these results are doubtful; see the notes after them.", "structure": {"cell": {"a": 4.988, "c": 5.676}, "sites": [["Ge", "3a", 0.4511, 0, "1/3"], ["O", "6c", 0.093, 0.6969, 0.4233]], "relaxed_in": "r²SCAN", "starting_structure": "a measured one from the Crystallography Open Database"}, "values": {"host_band_gap_eV": 5.59, "stable_charges": [1, -1], "transition_levels": [{"charges": "+1/-1", "above_valence_band_eV": 4.57, "below_conduction_band_eV": 1.02}]}, "ground_state": {"method": "r²SCAN", "program": "our DFT code", "energy_above_hull_meV_per_atom": 58, "magnetic_order": "none"}, "notes_on_the_results": {"notes": ["VASP then relaxed the perfect cell and four of the defect's structures in HSE06, on the same lattice. The perfect cell's atoms moved by up to 0.02 Å, which gained 0.11 eV, and the defect's structures were given the same moves beforehand. The valence-band top is the perfect cell's highest level, moved by r²SCAN's step from its k-point to the true top. The gap of 5.59 eV is HSE06's by our DFT code on r²SCAN's structure, plus the 0.13 eV by which relaxing widened it at the cell's k-point.", "With r²SCAN, VASP also relaxed the states that are stable or nearly so in a larger supercell, of 162 atoms whose images lie 14.3 Å apart, and corrected them likewise. That changed their energies by 0.00 eV at +1, −0.06 eV at 0 and +0.05 eV at −1. HSE06 wasn't run in that cell, and its energies at those charges are given the same changes.", "As the Fermi level rises through the gap, the defect's charge goes from +1 to −1. (+1/−1) lies 4.57 eV above the valence-band top and 1.02 eV below the conduction-band bottom. It takes more than one electron at once (negative U), and there the charge 0 lies 0.22 eV higher.", "Counting from the valence-band top, the study from r²SCAN's energies, in HSE06's gap of 5.46 eV on r²SCAN's structure, has (+1/0) at 4.22 eV; (0/−1) unsettled at 4.76 eV. That study's energy at a charge of 0 isn't plain r²SCAN's, whose self-interaction tends to spread a carrier. The trapped electron's energy is taken from its orbital, as calculated in the same structure without that carrier. Not all of that study's levels are settled.", "At a charge of +1, it has 2 Ge at 2.23 to 2.30 Å, where O had 2 Ge at 1.74 Å, and lies 0.4 Å off the site. At a charge of −1, it has 3 Ge at 2.31 to 2.79 Å and 3 O at 2.77 Å, where O had 2 Ge at 1.74 Å and 1 O at 2.80 Å, and lies 1.5 Å off the site.", "The defect's own relaxation in HSE06 gained 0.01 eV at +1, 0.02 eV at 0 and 0.01 eV at −1. With self-interaction taken out, the study in r²SCAN traps an electron 1.24 eV from the conduction-band bottom, at a charge of 0. Methods can differ by half an eV or more on such a carrier, even on one structure.", "The following capture's numbers are only for information, and aren't settled, since one of its two states isn't counted as stable. At a charge of −1 the defect can capture a hole from the valence-band top, which frees 4.36 eV. The atoms then move, by 15.1 amu^½ Å in mass-weighted distance, and give 2.20 eV to phonons, so the emission peaks at 2.16 eV. Of that relaxation, 0.31 eV is the correction for the cell's size, mostly for the ions' polarisation beyond it. The motion and its forces are only those within the cell. By the forces that set off that motion, the phonons' mean energy is 39 meV, and so the Huang–Rhys factor is 57. That makes the band 0.69 eV wide at half its height in the cold, and 0.86 eV at 300 K. The two states' parabolas cross 0.53 eV up, which is the classical barrier to capture without light. Any error in HSE06's gap passes into these energies. This capture is at the level (0/−1), 4.36 eV above the valence-band top and 1.23 eV below the conduction-band bottom. That isn't among the levels above, since the state at a charge of 0 misses being stable by 0.22 eV where it comes nearest. In that state, with one unpaired electron and 66% of the atoms' spin on one Ge and one O, it has 2 Ge at 2.15 to 2.56 Å, where O had 2 Ge at 1.74 Å, and lies 0.9 Å off the site.", "HSE06 often makes so wide a gap too narrow, by a few tenths of an eV or, in the widest, by over 2 eV, so levels may lie further from one edge or both than is given, and one just inside the true gap may be missed.", "The remaining notes are on the crystal's structure and ground state.", "The crystal lies 58 meV per atom above another structure of this formula, one from the Materials Project in space group P4_2/mnm."]}, "run_times": {"this_property": ["Our DFT code, r²SCAN single point (9 atoms, 100 k-points): 4 s on 4 vCPUs (AMD EPYC).", "Our DFT code, HSE06 single point with band energies (9 atoms, 4×4×4 k-mesh, bands at 3 k-points): 20 s on 16 vCPUs (AMD EPYC).", "Our DFT code, r²SCAN single point with band energies (9 atoms, 144 k-points, bands at 4 k-points): 5 s on 4 vCPUs (AMD EPYC).", "Our DFT code, r²SCAN DFPT Γ-point phonons, permittivity and Born charges with their ground state (9 atoms, 100 k-points, 100-point k-mesh for the density and further k-points of its own for the field's response): 9 s on 16 vCPUs (AMD EPYC).", "pydefect, finite-size charge corrections, 21 runs: 2 to 5 s each on 4 vCPUs, summing to 58 s.", "Its runs, timed or not, include those on the perfect crystal, and the semilocal search for the defect's structures."]}}